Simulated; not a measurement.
{"formula": "CrMnFe2", "space_group": "Immm", "property": "magnetic ground state among collinear orders", "method": {"name": "r²SCAN", "program": "dft", "known_error": "On metals of V to Ni other than oxides and halides in our tests, it told rightly whether a magnet has a net moment or is an antiferromagnet in 82 of 96, made strong magnets' net moments 14% too large on average, and gave moments to 13 of 22 that have no magnetic order. Its competing phases and elements may have used any of our builds. Put on one zero, their energies agreed within 0.13 meV per atom in nine of ten, but about one magnetic run in fifty ended in another state."}, "notes": ["The moments are spins alone, and a site's is that within a sphere whose radius is about 0.4 of its atom's shortest bond.", "Moments that are too large can reverse the polarisation's sign, as they do in iron.", "r²SCAN puts the magnetic metals Cr, Fe and Co too low in energy beside many of their compounds, so one that has been made can seem unstable, most of all where that element is among its competing phases.", "In our tests r²SCAN made most magnetic metals' net moments too large, a few by over half. A weak moment can be several times too large, and even a large one may not be real."], "caution": "Some of these results are doubtful; see the notes after them.", "values": {"magnetic_order": "ferrimagnetic", "kind_of_order_is_decided_in_this_method": true, "net_moment_μB_per_formula_unit": 5.86, "magnetisation_T": 1.38, "site_moments_μB": {"Cr": -2.48, "Mn": 3.2, "Fe": 2.77}, "spin_polarisation_at_fermi_level_percent": -12, "list_of_orders": [{"order": "the ground state's order (spins opposed in all of the Cr–Mn pairs at 2.48 Å, none of the Fe–Fe pairs at 2.48 Å, all of the Cr–Fe pairs at 2.56 Å and none of the Fe–Fe pairs at 4.17 Å)", "energy_meV_per_magnetic_atom": 0}, {"order": "Cr and Fe opposed to Mn (spins opposed in all of the Cr–Mn pairs at 2.48 Å, none of the Fe–Fe pairs at 2.48 Å, none of the Cr–Fe pairs at 2.56 Å and none of the Fe–Fe pairs at 4.17 Å)", "energy_meV_per_magnetic_atom": 191}, {"order": "spins opposed in all of the Cr–Mn pairs at 2.48 Å, all of the Fe–Fe pairs at 2.48 Å, none of the Cr–Fe pairs at 2.56 Å and none of the Fe–Fe pairs at 4.17 Å (1.5 μB on Fe)", "energy_meV_per_magnetic_atom": 287}]}, "structure": {"cell": {"a": 2.968, "b": 3.965, "c": 8.439}, "sites": [["Cr", "2a", 0, 0, 0], ["Mn", "2c", 0.5, 0.5, 0], ["Fe", "4j", 0.5, 0, 0.2469]], "relaxed_in": "r²SCAN", "starting_structure": "a calculated one from the Alexandria database"}, "ground_state": {"method": "r²SCAN", "program": "dft", "energy_above_hull_meV_per_atom": 52}, "notes_on_the_results": {"notes": ["By their coarse meshes of k-points, the list's energies can be several meV off.", "The polarisation is averaged over about 0.1 eV, and is negative since it favours the minority spin.", "Spins are opposed in all of the Cr–Mn pairs at 2.48 Å and in none of the Fe–Fe pairs at 2.48 Å.", "This is the lowest state found from 15 collinear starts. The list's distances and energies, per Cr or Mn or Fe atom, are from rougher runs with fewer k-points, on the structure relaxed from parallel spins. Some spins of a parallel start turned over by themselves, so there is no relaxed parallel state to compare with. The list leaves out further states, from +313 up."]}}